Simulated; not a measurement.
{"material": "HfO2 with Zr on 75% of the cation sites, with the dopants filling adjacent cation planes in turn, normal to the polar phase's a axis, stress-free", "wanted": "its permittivity, stiffness and piezoelectric constants", "series": ["HfO2 with n Zr on cation sites, in a cell of 32 formula units, with the dopants filling adjacent cation planes in turn, normal to the polar phase's a axis, stress-free: the number n changes", "HfO2 with 24 Zr on cation sites, in a cell of 32 formula units, stress-free: the dopants' arrangement changes"], "method": "Plane-wave PAW DFT in our DFT code, at 0 K, in a neutral periodic cell of 32 formula units, Zr24Hf8O64, with a smooth cutoff centred at 570 eV (510 in HSE06). Structures were searched with the learned potential PET-MAD, and relaxed on the forces of r²SCAN+rVV10. The search for the tetragonal phase leans against forms in which Hf and Zr lose their eighth bond, so such a form can lie lower. The cell's edges are relaxed and its angles held, but for the monoclinic one. Values in r²SCAN, PBEsol, LDA and HSE06 are each relaxed again in that functional, on its own lattice. Gaps are between the last filled and the first empty level on four k-points that include Γ, after a search for lower electronic states. Optical permittivities and Born charges are by perturbation theory, on k-points that our DFT code refines. The ions' harmonic response, the stiffness and the Berry phases are by finite differences on the k-point (¼, ¼, ¼), and in HSE06 on those four points.", "definitions": "Permittivities are relative and at fixed strain, stiffnesses are at fixed field, and piezoelectric constants are the proper ones. All are those of one domain, with no part from moving walls, hopping defects or a change of phase. Axes 1, 2 and 3 are x, y and z, which lie along or near each cell's a, b and c. In the polar phase a is the long axis, and c points along the polarisation as counted from the fluorite structure. The tetragonal phase has a cell like the fluorite's, and its fourfold axis is that of its largest shift, which is usually a. d33f is along c, with the plane across it clamped. A mean is a third of the trace. The effective polar frequency is that at which one vibration with all the Born charges' strength would give the ions' part of the permittivity. The shifts are means along axis 3, for a field or a strain along it, and linearity is tested only there. Coordinations are Hoppe's effective ones.", "known_errors": ["Mean errors of r²SCAN+rVV10 against measurements at room temperature, with marks that were set beforehand: monoclinic and polar fluorites' static permittivity, 17% on 4 values (mark 25%); bulk yttria-stabilised zirconia's static permittivity, 21% on 4 values (mark 20%) and 44% on 1 change with doping, which misses; doped tetragonal and cubic films' static permittivity, 41% on 6 values (mark 25%), which misses; yttria-stabilised zirconia's optical permittivity, 9% on 1 value (mark 10%).", "For HfO2 and its alloys alone, the sizes were off by these amounts: static permittivity −31 to +145% (8 values).", "For ZrO2 and its alloys alone, the sizes were off by these amounts: static permittivity −11 to +27% (6 values); optical permittivity +9% (1 value).", "Laboratories differ by up to about half on these permittivities. Stiffnesses, piezoelectric constants, strained films and uncompensated vacancies weren't checked against measurements.", "Against denser k-meshes, in one or two doped cells, the semilocal permittivities, stiffnesses and e33 moved by 0.2% at most, and the shears' e by under 2%, but the one k-point splits tetragonal HfO2's two equal principal values by up to 6%.", "In 16 polar cells VASP, along our DFT code's patterns of shifts, differed on average by 2.9% in the ions' part of ε33, 3.7% in e33 and 0.6% in C33.", "In 3 doped hafnias, the standard deviation between two or three quasi-random arrangements was 0 to 2% in the monoclinic phase's mean static permittivity, 1 to 5% in the polar one's, 18 to 39% in the tetragonal one's and 7 to 43% in e33.", "In 5 doped zirconias, the standard deviation between two or three quasi-random arrangements was 0 to 1% in the monoclinic phase's mean static permittivity, 1 to 10% in the polar one's, 2 to 7% in the tetragonal one's and 3 to 32% in e33."], "doubts": ["Some of these results are doubtful; see the notes after them."], "phases": {"polar orthorhombic (Pca2₁)": {"mean_static_permittivity": {"r²SCAN+rVV10": 23.9, "r²SCAN": 24.7, "PBEsol": 25.3, "LDA": 23.6, "HSE06": 23.7}, "static_permittivity_11_22_33": {"r²SCAN+rVV10": [20.7, 25.9, 25.2], "r²SCAN": [21.2, 26.9, 26.1], "PBEsol": [21.9, 27.9, 26.0], "LDA": [20.7, 25.9, 24.2], "HSE06": [20.3, 25.7, 25.1]}, "mean_optical_permittivity": {"r²SCAN+rVV10": 4.98, "r²SCAN": 4.96, "PBEsol": 5.43, "LDA": 5.42, "HSE06": 4.62}, "e33_C_per_m2": {"r²SCAN+rVV10": -1.6, "r²SCAN": -1.44, "PBEsol": -1.51, "LDA": -1.7, "HSE06": -1.38}, "e31_C_per_m2": {"r²SCAN+rVV10": -1.64, "r²SCAN": -1.91, "PBEsol": -1.55, "LDA": -1.23, "HSE06": -1.96}, "e32_C_per_m2": {"r²SCAN+rVV10": -1.79, "r²SCAN": -1.79, "PBEsol": -1.7, "LDA": -1.63, "HSE06": -1.7}, "e15_C_per_m2": {"r²SCAN+rVV10": -0.25, "r²SCAN": -0.3, "PBEsol": -0.25, "LDA": -0.18, "HSE06": -0.32}, "e24_C_per_m2": {"r²SCAN+rVV10": 0.7, "r²SCAN": 0.71, "PBEsol": 0.75, "LDA": 0.75, "HSE06": 0.62}, "d33_pm_per_V": {"r²SCAN+rVV10": -2.5, "r²SCAN": -1.8, "PBEsol": -2.4, "LDA": -3.2, "HSE06": -1.7}, "d31_pm_per_V": {"r²SCAN+rVV10": -2.4, "r²SCAN": -3.7, "PBEsol": -2.3, "LDA": -0.9, "HSE06": -4.1}, "d32_pm_per_V": {"r²SCAN+rVV10": -2.8, "r²SCAN": -2.6, "PBEsol": -2.7, "LDA": -2.6, "HSE06": -2.2}, "d15_pm_per_V": {"r²SCAN+rVV10": -2.7, "r²SCAN": -3.5, "PBEsol": -2.9, "LDA": -1.9, "HSE06": -3.7}, "d24_pm_per_V": {"r²SCAN+rVV10": 7.7, "r²SCAN": 7.9, "PBEsol": 8.9, "LDA": 8.4, "HSE06": 6.7}, "d33f_pm_per_V": {"r²SCAN+rVV10": -4.18, "r²SCAN": -3.71, "PBEsol": -4.07, "LDA": -4.48, "HSE06": -3.44}, "C11_C22_C33_GPa": {"r²SCAN+rVV10": [388, 396, 382], "r²SCAN": [365, 395, 387], "PBEsol": [375, 382, 370], "LDA": [412, 400, 380], "HSE06": [363, 410, 402]}, "C23_C13_C12_GPa": {"r²SCAN+rVV10": [128, 113, 151], "r²SCAN": [128, 105, 140], "PBEsol": [127, 114, 149], "LDA": [135, 131, 169], "HSE06": [132, 103, 139]}, "C44_C55_C66_GPa": {"r²SCAN+rVV10": [91, 93, 131], "r²SCAN": [89, 87, 126], "PBEsol": [84, 87, 125], "LDA": [90, 96, 135], "HSE06": [93, 86, 126]}, "Hill_bulk_and_shear_moduli_GPa": {"r²SCAN+rVV10": [217, 113], "r²SCAN": [210, 110], "PBEsol": [212, 107], "LDA": [228, 113], "HSE06": [213, 112]}, "gap_eV": {"r²SCAN+rVV10": 4.48, "r²SCAN": 4.48, "PBEsol": 3.94, "LDA": 3.97, "HSE06": 5.66}, "lattice_constants_A": {"r²SCAN+rVV10": [5.261, 5.05, 5.072], "r²SCAN": [5.277, 5.061, 5.088], "PBEsol": [5.25, 5.042, 5.063], "LDA": [5.206, 5.006, 5.022], "HSE06": [5.262, 5.051, 5.078]}, "what_explains_them_in_r²SCAN+rVV10": {"volume_per_cation_site_A3": 33.69, "density_g_per_cm3": 7.149, "by_element": {"Zr": {"coordination": 6.8, "bond_A": 2.146, "bader_charge_e": 2.69, "mean_born_charge_e": 5.35, "shift_against_O_pm_per_MV_per_cm": 0.83, "shift_against_O_pm_per_percent_of_strain": -1.18}, "Hf": {"coordination": 6.8, "bond_A": 2.134, "bader_charge_e": 2.73, "mean_born_charge_e": 5.28, "shift_against_O_pm_per_MV_per_cm": 0.77, "shift_against_O_pm_per_percent_of_strain": -1.09}, "O": {"coordination": 3.4, "bond_A": 2.142, "bader_charge_e": -1.35, "mean_born_charge_e": -2.67}}, "anions'_mean_polar_shift_A": 0.289, "effective_polar_frequency_per_cm": 309, "ions'_part_of_the_permittivity_33": {"linear": 20.3, "between fields of ±1 MV/cm": 20.3}, "with_the_ions_clamped": {"e33_C_per_m2": 0.65, "C33_GPa": 430}, "ions'_part_of_e33_C_per_m2": {"linear": -2.25, "between strains of ±0.5%": -2.25}}}, "tetragonal (P4₂/nmc)": {"mean_static_permittivity": {"r²SCAN+rVV10": 56.3, "r²SCAN": 73.1, "PBEsol": 58.9, "LDA": 43.5, "HSE06": 59.3}, "static_permittivity's_principal_values": {"r²SCAN+rVV10": [17.8, 74.6, 76.3], "r²SCAN": [17.7, 99.1, 102.6], "PBEsol": [19.1, 77.6, 79.9], "LDA": [19.6, 54.9, 55.9], "HSE06": [18.0, 80.0, 80.0]}, "mean_optical_permittivity": {"r²SCAN+rVV10": 5.02, "r²SCAN": 4.99, "PBEsol": 5.49, "LDA": 5.5, "HSE06": 4.67}, "Hill_bulk_and_shear_moduli_GPa": {"r²SCAN+rVV10": [199, 75]}, "gap_eV": {"r²SCAN+rVV10": 4.69, "r²SCAN": 4.7, "PBEsol": 4.1, "LDA": 4.03, "HSE06": 5.82}, "lattice_constants_A": {"r²SCAN+rVV10": [5.195, 5.073, 5.073], "r²SCAN": [5.22, 5.084, 5.084], "PBEsol": [5.176, 5.063, 5.063], "LDA": [5.109, 5.024, 5.024], "HSE06": [5.198, 5.07, 5.07]}, "share_of_Hf_and_Zr_with_eight_bonds_of_those_that_vacancies_allow": {"r²SCAN+rVV10": 1.0, "r²SCAN": 1.0, "PBEsol": 1.0, "LDA": 1.0, "HSE06": 1.0}, "what_explains_them_in_r²SCAN+rVV10": {"volume_per_cation_site_A3": 33.42, "density_g_per_cm3": 7.207, "by_element": {"Zr": {"coordination": 6.7, "bond_A": 2.154, "bader_charge_e": 2.7, "mean_born_charge_e": 5.43, "shift_against_O_pm_per_MV_per_cm": 2.52}, "Hf": {"coordination": 6.7, "bond_A": 2.146, "bader_charge_e": 2.74, "mean_born_charge_e": 5.34, "shift_against_O_pm_per_MV_per_cm": 3.49}, "O": {"coordination": 3.3, "bond_A": 2.152, "bader_charge_e": -1.35, "mean_born_charge_e": -2.7}}, "anions'_mean_tetragonal_shift_along_a_b_c_A": [0.26, 0.0, 0.0], "effective_polar_frequency_per_cm": 189, "ions'_part_of_the_permittivity_33": {"linear": 70.3, "between fields of ±1 MV/cm": 69.3}}}, "monoclinic (P2₁/c)": {"mean_static_permittivity": {"r²SCAN+rVV10": 19.2, "r²SCAN": 19.5, "PBEsol": 20.0, "LDA": 19.0, "HSE06": 18.7}, "static_permittivity's_principal_values": {"r²SCAN+rVV10": [15.6, 20.1, 21.8], "r²SCAN": [16.0, 20.3, 22.1], "PBEsol": [16.4, 20.8, 22.9], "LDA": [15.5, 19.7, 21.8], "HSE06": [15.7, 19.3, 21.0]}, "mean_optical_permittivity": {"r²SCAN+rVV10": 4.82, "r²SCAN": 4.78, "PBEsol": 5.22, "LDA": 5.22, "HSE06": 4.45}, "Hill_bulk_and_shear_moduli_GPa": {"r²SCAN+rVV10": [174, 96]}, "gap_eV": {"r²SCAN+rVV10": 4.17, "r²SCAN": 4.16, "PBEsol": 3.6, "LDA": 3.62, "HSE06": 5.3}, "lattice_constants_A": {"r²SCAN+rVV10": [5.281, 5.118, 5.22], "r²SCAN": [5.321, 5.143, 5.215], "PBEsol": [5.289, 5.119, 5.202], "LDA": [5.234, 5.075, 5.171], "HSE06": [5.318, 5.144, 5.191]}, "what_explains_them_in_r²SCAN+rVV10": {"angles_deg": [90.0, 90.0, 99.2], "volume_per_cation_site_A3": 34.82, "density_g_per_cm3": 6.916, "by_element": {"Zr": {"coordination": 6.7, "bond_A": 2.141, "bader_charge_e": 2.68, "mean_born_charge_e": 5.29, "shift_against_O_pm_per_MV_per_cm": 0.56}, "Hf": {"coordination": 6.7, "bond_A": 2.13, "bader_charge_e": 2.72, "mean_born_charge_e": 5.19, "shift_against_O_pm_per_MV_per_cm": 0.51}, "O": {"coordination": 3.4, "bond_A": 2.139, "bader_charge_e": -1.35, "mean_born_charge_e": -2.63}}, "effective_polar_frequency_per_cm": 349, "ions'_part_of_the_permittivity_33": {"linear": 15.1, "between fields of ±1 MV/cm": 15.1}}}}, "changes": {"from": "HfO2 with Zr on 75% of the cation sites, stress-free", "the polar phase's mean static permittivity": {"r²SCAN+rVV10": 0.0, "r²SCAN": 0.0, "PBEsol": 0.0, "LDA": 0.0, "HSE06": 0.0, "methods_agree_on_the_sign": "too close to tell"}, "the polar phase's e33, in C/m²": {"r²SCAN+rVV10": -0.01, "r²SCAN": -0.01, "PBEsol": -0.01, "LDA": -0.01, "HSE06": 0.0, "methods_agree_on_the_sign": "too close to tell"}, "the polar phase's d33 with its plane clamped, in pm/V": {"r²SCAN+rVV10": -0.03, "r²SCAN": -0.03, "PBEsol": -0.02, "LDA": -0.03, "HSE06": -0.01, "methods_agree_on_the_sign": "too close to tell"}, "the tetragonal phase's mean static permittivity": {"r²SCAN+rVV10": 2.9, "r²SCAN": 8.0, "PBEsol": 2.4, "LDA": 0.7, "HSE06": 2.5, "methods_agree_on_the_sign": "yes"}, "the monoclinic phase's mean static permittivity": {"r²SCAN+rVV10": 0.1, "r²SCAN": 0.0, "PBEsol": 0.0, "LDA": 0.0, "HSE06": 0.1, "methods_agree_on_the_sign": "too close to tell"}}, "r²SCAN+rVV10_structure_of_the_polar_phase": {"cell_A": [[10.522, 0.0, 0.0], [0.0, 10.1, 0.0], [0.0, 0.0, 10.145]], "fractional_positions": {"Zr": "0.9853 0.9917 0.0001; 0.9853 0.9917 0.5001; 0.0164 0.7585 0.7503; 0.0164 0.7585 0.2503; 0.9853 0.4917 0.0001; 0.9853 0.4917 0.5001; 0.0164 0.2585 0.7503; 0.0164 0.2585 0.2503; 0.7655 0.9912 0.7502; 0.7655 0.9912 0.2502; 0.7345 0.7588 0.0002; 0.7345 0.7588 0.5002; 0.7655 0.4912 0.7502; 0.7655 0.4912 0.2502; 0.7345 0.2588 0.0002; 0.7345 0.2588 0.5002; 0.4836 0.9915 0.0003; 0.4836 0.9915 0.5003; 0.5147 0.7583 0.7501; 0.5147 0.7583 0.2501; 0.4836 0.4915 0.0003; 0.4836 0.4915 0.5003; 0.5147 0.2583 0.7501; 0.5147 0.2583 0.2501", "Hf": "0.2660 0.9912 0.7497; 0.2660 0.9912 0.2497; 0.2340 0.7588 0.9997; 0.2340 0.7588 0.4997; 0.2660 0.4912 0.7497; 0.2660 0.4912 0.2497; 0.2340 0.2588 0.9997; 0.2340 0.2588 0.4997", "O": "0.8668 0.8556 0.8746; 0.8842 0.8558 0.6246; 0.8668 0.8556 0.3746; 0.8841 0.8558 0.1246; 0.9345 0.5893 0.8181; 0.8162 0.5895 0.5681; 0.9345 0.5893 0.3181; 0.8162 0.5895 0.0681; 0.8668 0.3556 0.8746; 0.8841 0.3558 0.6246; 0.8668 0.3556 0.3746; 0.8841 0.3558 0.1246; 0.9345 0.0893 0.8181; 0.8162 0.0895 0.5681; 0.9345 0.0893 0.3181; 0.8162 0.0895 0.0681; 0.6159 0.8942 0.8746; 0.6332 0.8944 0.6246; 0.6159 0.8942 0.3746; 0.6332 0.8944 0.1246; 0.6838 0.6606 0.8180; 0.5656 0.6607 0.5681; 0.6838 0.6606 0.3180; 0.5656 0.6607 0.0681; 0.6159 0.3942 0.8746; 0.6332 0.3944 0.6246; 0.6159 0.3942 0.3746; 0.6332 0.3944 0.1246; 0.6838 0.1606 0.8180; 0.5656 0.1607 0.5681; 0.6838 0.1606 0.3180; 0.5656 0.1607 0.0681; 0.3649 0.8552 0.8745; 0.3823 0.8558 0.6244; 0.3649 0.8552 0.3745; 0.3823 0.8558 0.1244; 0.4335 0.5882 0.8180; 0.3156 0.5910 0.5703; 0.4335 0.5882 0.3180; 0.3156 0.5910 0.0703; 0.3649 0.3552 0.8745; 0.3823 0.3558 0.6244; 0.3649 0.3552 0.3745; 0.3823 0.3558 0.1244; 0.4335 0.0883 0.8180; 0.3156 0.0910 0.5703; 0.4335 0.0883 0.3180; 0.3156 0.0910 0.0703; 0.1177 0.8942 0.8744; 0.1351 0.8948 0.6246; 0.1177 0.8942 0.3744; 0.1351 0.8948 0.1246; 0.1844 0.6590 0.8202; 0.0666 0.6617 0.5680; 0.1844 0.6590 0.3202; 0.0666 0.6617 0.0680; 0.1177 0.3942 0.8744; 0.1351 0.3948 0.6246; 0.1177 0.3942 0.3744; 0.1351 0.3948 0.1246; 0.1844 0.1590 0.8202; 0.0666 0.1617 0.5680; 0.1844 0.1590 0.3202; 0.0666 0.1617 0.0680"}}, "notes_on_the_results": {"doubts": ["The methods disagree widely on the tetragonal phase's mean static permittivity: from 43.5 to 73.1."]}, "run_times": ["one phase's search with PET-MAD, and its r²SCAN+rVV10 relaxations in our DFT code, 6 runs (96 atoms): 45 to 308 s each on 8 vCPUs (AMD EPYC, Intel Xeon).", "r²SCAN+rVV10 relaxations and responses to fields and strains, for 3 phases, in our DFT code (96 atoms): 4,694 s on 16 vCPUs (Intel Xeon 6975P-C).", "the phases relaxed again in r²SCAN, in our DFT code, with steps from PET-MAD (96 atoms): 290 s on 8 vCPUs (Intel Xeon).", "r²SCAN relaxations and responses to fields and strains, for 3 phases, in our DFT code (96 atoms): 2,462 s on 16 vCPUs (AMD EPYC).", "the phases relaxed again in PBEsol, in our DFT code, with steps from PET-MAD (96 atoms): 102 s on 8 vCPUs (AMD EPYC).", "PBEsol relaxations and responses to fields and strains, for 3 phases, in our DFT code (96 atoms): 2,065 s on 16 vCPUs (AMD EPYC).", "the phases relaxed again in LDA, in our DFT code, with steps from PET-MAD (96 atoms): 250 s on 8 vCPUs (Intel Xeon).", "LDA relaxations and responses to fields and strains, for 3 phases, in our DFT code (96 atoms): 1,879 s on 16 vCPUs (Intel Xeon 6975P-C).", "HSE06 relaxations and responses to fields and strains, for 3 phases, in our DFT code (96 atoms): 426 s on one H100."]}